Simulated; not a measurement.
{"formula": "Li2O", "space_group": "Fm-3m", "property": "point defect", "of": {"defect": "interstitial H"}, "method": {"name": "r²SCAN supercell at one k-point, searched from several starting structures in PBEsol, corrected for its size, and set against HSE06's band edges", "program": "VASP 6.6.1, with our DFT code for the band edges and the permittivity, and pydefect 0.10.1 for the correction", "known_error": "Hydrogen's levels were 0.07 eV from measured ones on average in eight semiconductors, though in wide gaps it came out deep where a shallow state is also seen; formation energies were 0.5 eV off for Schottky and Frenkel pairs, nearly all in halides, and a like calculation of neutral oxygen vacancies was 0.8 eV off."}, "notes": ["Charges from +1 to −1 were calculated, in a supercell of 81 atoms whose images lie 9.7 Å apart. There, at one mean-value k-point, away from Γ, VASP relaxed nine defect structures with PBEsol, and then, with r²SCAN, the best at each charge that the defect held. A relaxation stops, often at its first step in the second functional, once it is predicted to gain under 4 meV more in the first or 8 meV in the second, and that gain is counted. One that runs out of steps may have up to 50 meV left. The size correction (after Kumagai and Oba) uses a static permittivity of 7.0.", "The remaining notes are on the crystal's structure and ground state.", "The gap in r²SCAN is typically 20 to 30% too narrow, by our tests."], "caution": "Some of these results are doubtful; see the notes after them.", "values": {"host_band_gap_eV": 6.66, "stable_charges": [1, -1], "transition_levels": [{"charges": "+1/-1", "above_valence_band_eV": 3.7, "below_conduction_band_eV": 2.96}], "formation_energy_with_fermi_level_at_valence_band_top_eV": {"+1": -1.02, "0": 3.13, "-1": 6.38}, "formation_energy_with_fermi_level_in_mid_gap_eV": 2.31, "growth_for_these_energies": {"favours_the_defect": "most", "chemical_potentials_from_elements_at_0_K_eV": {"H": -0.71}, "in_equilibrium_with": ["H₂ gas at 1000 K and 1 bar"]}, "capture_of_a_carrier": {"charge_before": 0, "captures": "electron", "zero_phonon_line_eV": 3.4, "relaxation_energy_eV": 1.42, "mean_phonon_energy_meV": 80, "huang_rhys_factor": 17.8, "classical_barrier_to_nonradiative_capture_eV": 0.69, "emission_peak_if_radiative_eV": 1.98, "emission_width_at_300_K_eV": 0.83}}, "structure": {"cell": {"a": 4.573}, "sites": [["Li", "8c", 0.25, 0.25, 0.25], ["O", "4a", 0, 0, 0]], "relaxed_in": "r²SCAN", "starting_structure": "a measured one from the Crystallography Open Database"}, "ground_state": {"method": "r²SCAN", "program": "our DFT code", "energy_above_hull_meV_per_atom": 0, "magnetic_order": "none"}, "notes_on_the_results": {"notes": ["Aligned by the mean electrostatic potential, HSE06's valence-band top lies 0.82 eV below r²SCAN's, and its conduction-band bottom 0.08 eV above r²SCAN's, whose gap is 5.76 eV with the supercell's settings. Unless it is said below, a deep level stays put while those edges move, so its depth changes by that edge's shift.", "The level (+1/−1) takes more than one electron at once (negative U), and there the charge 0 lies 0.44 eV higher.", "At a charge of +1, it has 1 O at 0.97 Å. At a charge of −1, it has 8 Li at 1.89 Å.", "At a charge of 0 the defect can capture an electron from the conduction-band bottom, which frees 3.40 eV. The atoms then move, by 1.1 amu^½ Å in mass-weighted distance, and give 1.42 eV to phonons, so the emission peaks at 1.98 eV. Of that relaxation, 0.50 eV is the correction for the cell's size, mostly for the ions' polarisation beyond it. The motion and its forces are only those within the cell. By the forces that set off that motion, the phonons' mean energy is 80 meV, and so the Huang–Rhys factor is 18. That makes the band 0.79 eV wide at half its height in the cold, and 0.83 eV at 300 K. The two states' parabolas cross 0.69 eV up, which is the classical barrier to capture without light. Any error in HSE06's gap passes into these energies. This capture is at the level (0/−1), 3.26 eV above the valence-band top and 3.40 eV below the conduction-band bottom. That isn't among the levels above, since the state at a charge of 0 misses being stable by 0.44 eV where it comes nearest. In that state, with one unpaired electron and 38% of the atoms' spin on one H, it has 8 Li at 1.98 Å and 6 O at 2.33 Å. Stiff modes rule the phonons' mean energy, so the Huang–Rhys factor is a lower bound. In our tests in GaN, this method's emission peaks were 0.15 to 0.9 eV too low.", "H₂ is taken as no richer than at 1000 K and 1 bar, and all else is at 0 K. Steam and hydrogen's other gaseous compounds are counted only as solids at 0 K, so in a crystal that hydrogen reduces easily the true formation energy is higher. With the Fermi level less than 1.02 eV above the valence-band top, or less than 0.27 eV below the conduction-band bottom, its energy is below zero, so it would form until it had pushed the Fermi level back.", "Only the nearest neighbours are listed, so longer bonds may be left out. HSE06 often makes so wide a gap too narrow, by a few tenths of an eV or, in the widest, by over 2 eV, so levels may lie further from one edge or both than is given, and one just inside the true gap may be missed. The edges' error also passes into the formation energies of charged states, and of those with a shallow or localised carrier."]}, "run_times": {"this_property": ["Our DFT code, r²SCAN single point (3 atoms, 7×7×7 k-mesh): 1 s on 4 vCPUs (AMD EPYC).", "Our DFT code, HSE06 single point with band energies (3 atoms, 6×6×6 k-mesh, bands at 1 k-point): 3 s on 16 vCPUs (Intel Xeon).", "Our DFT code, r²SCAN single point with band energies (3 atoms, 9×9×9 k-mesh, bands at 4 k-points): 1 s on 4 vCPUs (AMD EPYC).", "Our DFT code, r²SCAN DFPT Γ-point phonons, permittivity and Born charges with their ground state (3 atoms, 7×7×7 k-mesh): 3 s on 4 vCPUs (AMD EPYC).", "pydefect, finite-size charge corrections, 11 runs: 2 to 3 s each on 4 vCPUs (Intel Xeon), summing to 24 s.", "Its runs, timed or not, include those on the perfect crystal, and any on an element, but not those behind its hull of competing phases."]}}